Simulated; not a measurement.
{"series": "HI* → H* + I* on NbSi₂(10-12)", "what_changes": "the layer that covers the face", "about": "These values are gathered from the members' own records, and the series may have further members that aren't given here. A pair of members is compared in the methods that have both. The methods disagree on it if two put it in opposite orders, each by more than any stated margin, and it's otherwise too close to tell if one is within that margin. Signs are counted likewise. A percentage is null where the mean size is within the margin. Agreement between methods doesn't show that they're right.", "quantities": [{"quantity": "the top above the free molecule, in eV", "methods_and_checks": ["Plane-wave PAW DFT. rev-vdW-DF2 made the structures and vibrations, from starts that learned potentials proposed, and r²SCAN+rVV10, optB88-vdW and RPBE are single points on those structures. optB88-vdW is close kin to rev-vdW-DF2, so their agreement shows little. RPBE has no dispersion, so it binds large fragments too weakly, to the slab and to each other. A star marks what is adsorbed. Energies are electronic, with no zero-point energy unless they say so. PET-MAD ran with D3 dispersion. A covered cell keeps its whole layer, and no barrier to getting through that is counted. Against 15 barriers of small molecules on Ru, Rh, Ir and NiAl, derived from measurements (three are those of functionals that match molecular beams, one of them RPBE), the mean absolute error was 0.41 eV (46% of the mean size) in rev-vdW-DF2, 0.50 (55%) in r²SCAN+rVV10, 0.35 (39%) in optB88-vdW and 0.16 (18%) in RPBE. On average rev-vdW-DF2 put the 7 from the gas 0.56 eV (77%) too low, the 5 splittings on the surface 0.29 eV (31%) too low and the 3 recombinations 0.28 eV (22%) too high. In rev-vdW-DF2, 29 differences between them of over 0.2 eV (0.87 on average) were 58% off, and 86% had the right sign. So rev-vdW-DF2 missed our pass mark (0.2 eV and 25%, with differences under 50% off and 85% right in sign). RPBE met it. Trends between faces are barely tested. No measured case had a halogen, a precursor or a large ligand, or was on Mo or a silicide. That check is of clean faces. Among spectators only two values were checked, water's binding among O on Ru and CO's barrier to burning among O on Rh (with 0.44 of a layer, against the measured 0.5), and the mean absolute error was 0.18 eV (20% of the mean size) in rev-vdW-DF2, 0.33 (37%) in r²SCAN+rVV10, 0.18 (21%) in optB88-vdW and 0.27 (30%) in RPBE. These are too few for a pass."], "members": [{"member": "none", "rev-vdW-DF2": -0.27, "r²SCAN+rVV10": -0.42, "optB88-vdW": -0.27, "RPBE": 0.26}, {"member": "I*, 8 in the cell, or 5.2 a nm²", "note": "The saddle's mode hardly changes the reacting I–H distance, so it's mainly another motion, such as a turn, a slide or an approach to the slab. Its own record lists doubts.", "rev-vdW-DF2": -0.38, "r²SCAN+rVV10": -0.37, "optB88-vdW": -0.41, "RPBE": 0.25}, {"member": "F*, 12 in the cell, or 7.8 a nm²", "note": "Its own record lists doubts. ", "r²SCAN+rVV10": 0.32, "optB88-vdW": 0.27, "RPBE": 0.95}, {"member": "Si*, 15 in the cell, or 9.8 a nm²", "note": "On the lowest proposed path DFT found no saddle, and its start relaxed straight to the products. Its own record lists doubts.", "rev-vdW-DF2": -0.41, "r²SCAN+rVV10": -0.43, "optB88-vdW": -0.45, "RPBE": 0.0}]}]}